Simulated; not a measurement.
{"formula": "Y5Ge3C", "space_group": "P6_3/mcm", "property": "optical response and colour of a metal", "method": {"name": "r²SCAN", "program": "dft", "known_error": "In our tests on 21 metals, its reflectance near 633 nm missed the measured one by 4 percentage points in the median, but by 19 to 28 in copper, TiN and AuAl₂, and in an earlier test by 38 in VN."}, "notes": ["The spectrum is that of independent particles, without local fields or spin–orbit coupling. The free electrons' damping isn't calculated, but taken as 0.1 eV. The transitions between bands are smeared by 0.1 eV, and their lifetimes, which would smooth peaks and dips, are left out.", "A reflectance is a flat surface's at normal incidence, and the colour is that of its mirror reflection in daylight. They and ε are means over polarisations. The film is free-standing and has that mean ε, and the sunlight is AM1.5G. The sphere is far smaller than the wavelength, and a value for a range is a mean over photon energy. The dip is the lowest clear local minimum from 390 to 750 nm, and its place is only rough.", "The lowest plasmon is taken as the first energy at which ε₁ rises through zero with an ε₂ under 2, or under 5 if that zero is sharp. The strongest peak of energy loss can lie far higher. Over 8 eV ε₁ often grazes zero, so the plasmon can be many eV wide, and another zero could have counted. Its energy hasn't been tested against measurement."], "values": {"unscreened_plasma_energy_of_free_electrons_eV": 1.9, "least_unscreened_plasma_energy_over_polarisations_eV": 1.09, "polarisation_of_plasmon_and_onset": "along c", "lowest_plasmon_eV": 14.92, "interband_onset_eV": null, "reflectance_percent": {"450 nm": 41, "550 nm": 45, "633 nm": 41, "650 nm": 40}, "permittivity_at_633_nm": {"ε1": 7.2, "ε2": 13}, "dip_in_reflectance": {"wavelength_nm": 670, "reflectance_percent": 40}, "interband_ε2": {"0.5 eV": 20, "0.75 eV": 16, "1 eV": 23, "1.25 eV": 26, "1.5 eV": 16, "2 eV": 13, "3 eV": 12, "5 eV": 10}, "colour_CIELAB": {"L*": 72, "a*": -7, "b*": 3, "C*": 7}, "sunlight_absorbed_by_an_opaque_piece_percent": 54, "daylight_through_a_10_nm_film_percent": 29, "width_of_hyperbolic_range_eV": 0.0, "absorption_of_a_small_sphere_in_water_um2_per_um3": {"400 to 700 nm": 15, "700 to 1350 nm": 6.3}, "mean_interband_ε2_from_800_to_2500_nm": 21}, "structure": {"cell": {"a": 8.479, "c": 6.523}, "sites": [["Y", "4d", "1/3", "2/3", 0], ["Y", "6g", 0.2205, 0, 0.25], ["Ge", "6g", 0.5892, 0, 0.25], ["C", "2b", 0, 0, 0]], "relaxed_in": "r²SCAN", "starting_structure": "a calculated one from the Materials Project"}, "ground_state": {"method": "r²SCAN", "program": "dft", "energy_above_hull_meV_per_atom": 34, "magnetic_order": "none"}, "notes_on_the_results": {"notes": ["The free electrons' plasma energy is 1.90 eV (1.1 across c and 2.9 along c). The plasmon is given for light polarised along c, where the crystal conducts best. That polarisation's ε₁ first rises through zero at 0.72 eV, but with an ε₂ of 18 that is too damped to count as a plasmon. The lowest zero that is sharp, or has little loss, is the plasmon at 14.92 eV.", "Up to 8 eV, the mean ε₂ of the transitions between bands has local peaks of 27 at 1.2 eV, 17 at 2.3 eV and 10 at 5.0 eV. For light polarised along c, the ε₂ of the transitions between bands is already over 1 at 0.3 eV, the lowest energy that is looked at, so no onset is given. A clear window, in which it stays under 1 just above the plasmon, is looked for only where the plasmon lies under 5 eV.", "At 633 nm, depending on the polarisation, it reflects 39% across c and 44% along c, a contrast of 5 points.", "The absorption of a small sphere of it in water has no strong, clear peak between 0.5 and 5 eV, but rises to 45 μm² per μm³ by 5 eV. The sphere's plasmon needs ε₁ near −3.5 and a small ε₂.", "From 4.81 eV to 5.36 eV, ε₁ is negative for one polarisation and positive for another, and that is the widest of several such stretches. But to count as hyperbolic it has to be larger in size than ε₂ in both, and no such range is 0.05 eV wide. Within that stretch it comes nearest at 5.05 eV, where ε is 2.1 + 11i across c and −1.6 + 8.4i along c."]}, "run_times": {"this_property": ["r²SCAN single point with independent-particle optics (18 atoms, 175 k-points, 164 empty bands): 32 min on 4 vCPUs (AMD EPYC)."]}}